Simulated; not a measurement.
{"material": "amorphous Ti₆₀Ta₂₁Nb₁₉ oxide", "nominal_atomic_percent": {"Nb": 5.94, "O": 68.75, "Ta": 6.56, "Ti": 18.75}, "how_its_cells_were_made": "The learned potential PET-MAD-S 1.6 cooled 6 melts of about 96 atoms (starting temperature 2600 to 3500 K) at 58 to 77 K/ps, with its pressure corrected to DFT's, to 45% of their starting temperature, and then to 300 K in a few ps. VASP, in r²SCAN+rVV10 without spin, then relaxed each glass's atoms and volume at 0 K. Springs kept the hot anions from pairing. So fast a quench leaves more disorder than a real glass has, and the composition may really crystallise or unmix.", "cells": 6, "density": {"method": "The volume that VASP's r²SCAN+rVV10 gave after the learned potential's quench.", "known_error": "It was 4% from the measured density (root mean square) in 45 oxide glasses and dense films.", "g_per_cm3": 5.06}, "thermal_conductivity": {"method": "Calculated by the harmonic theory of Allen and Feldman, in r²SCAN+rVV10 without spin, by our plane-wave PAW DFT code. That relaxed each cell's atoms again at its volume, to 0.003 eV/Å, and found its force constants by perturbation theory, at 500 eV and Γ. They were interpolated to 4×4×4 wavevectors, with the long-ranged forces of the Born charges. A mode's diffusivity sums its couplings to the others by the heat flux, and we gave that sum's delta function a Gaussian's standard deviation of 1.1 to 1.3 meV, which is four spacings of the lower half of the modes. The modes have Bose–Einstein statistics, and the structure is frozen at every temperature. Anharmonicity, the long free paths of sound waves, any electrons' heat and a film's interfaces are left out.", "known_error": "It usually reads low, and it failed its check on films. For about 55 bulk oxide glasses at room temperature, it gave a median 0.8 of the measured value, and 0.65 to 1.1 for eight in ten. About a quarter of those were measured as diffusivities, which we multiplied by our own heat capacities. For 19 oxide and nitride films the median was 0.8 too, but that range was 0.5 to 1.6, and it predicted the changes between one laboratory's films no better than assuming none. In–Zn and In–Ga–Zn oxides read 0.45 to 0.75, and no oxide of Hf or Zr could be checked. Other temperatures are nearly unchecked, and the cold values can be much lower still, as Si₃N₄'s was at 100 K.", "numerical_tests": "In tests on three to fourteen oxide cells each, other k-points, a higher cutoff or HSE06 moved the value at 300 K by under 2%. Twice the atoms moved Al₂O₃'s by 2%, and SiO₂'s by −1 ± 8%. VASP's force constants, with our own sum, agreed within 3% in two cells.", "at_300_k_w_per_m_k": 0.968, "its_standard_error_over_the_cells": 0.03, "by_cell_at_300_k_w_per_m_k": {"1": 0.891, "2": 0.918, "3": 1.08, "4": 1.04, "5": 0.951, "6": 0.932}, "thermal_diffusivity_at_300_k_mm2_per_s": 0.39, "by_temperature_w_per_m_k": {"100 K": 0.453, "150 K": 0.649, "200 K": 0.79, "250 K": 0.893, "300 K": 0.968, "400 K": 1.07, "500 K": 1.12, "600 K": 1.16}}, "minimum_thermal_conductivity": {"method": "Cahill and Pohl's formula, for comparison, with the speeds of sound from Voigt's averages of VASP's r²SCAN+rVV10 elastic constants. For those a learned potential proposed how the ions follow a strain.", "known_error": "For about 75 oxides and nitrides, the value at 300 K was a median 1.0 times the measured one, and 0.7 to 1.6 for eight in ten. Such cells' Young's moduli average about a fifth under the measured ones, so the speeds are probably a tenth low.", "longitudinal_and_transverse_speeds_km_per_s": [5.31, 2.86], "at_300_k_w_per_m_k": 1.0, "at_high_temperature_w_per_m_k": 1.1}, "thermodynamics": {"method": "Our harmonic sums over the same r²SCAN+rVV10 modes of our DFT code, at constant volume.", "known_error": "They weren't checked against measurements. They leave out anharmonicity, expansion, the glass transition and the configurational entropy.", "heat_capacity_j_per_g_k": {"100 K": 0.19, "150 K": 0.296, "200 K": 0.38, "250 K": 0.443, "300 K": 0.49, "400 K": 0.551, "500 K": 0.587, "600 K": 0.609}, "vibrational_entropy_at_300_k_j_per_k_and_mole_of_atoms": 18.4, "zero_point_energy_mev_per_atom": 73.2}, "vibrations": {"method": "Our sums over the same harmonic r²SCAN+rVV10 modes and Allen–Feldman diffusivities of our DFT code, with the cells pooled. A participation ratio is 1 where all atoms share a mode's energy equally.", "known_error": "They weren't checked against measurements. In four cells of various glasses, VASP's wavenumbers agreed within about 5 cm⁻¹ (root mean square). So small a cell describes the lowest band poorly, and overstates a localised mode's participation ratio.", "columns": ["per cent of the modes", "their mean diffusivity in mm²/s", "per cent of the conductivity at 300 K", "their mean participation ratio at Γ", "per cent of the infrared intensity at Γ, by the Born charges of every cell"], "by_wavenumber_per_cm": {"0 to 50": [1.4, 0.963, 4.6, 0.24, 0.1], "50 to 100": [5.9, 0.559, 11.5, 0.25, 0.8], "100 to 150": [7.7, 0.476, 12.5, 0.38, 1.8], "150 to 200": [8.5, 0.431, 12.0, 0.44, 3.3], "200 to 250": [9.1, 0.416, 12.0, 0.46, 6.3], "250 to 300": [8.8, 0.397, 10.6, 0.45, 7.3], "300 to 350": [7.9, 0.367, 8.4, 0.45, 8.0], "350 to 400": [7.4, 0.317, 6.3, 0.42, 8.1], "400 to 450": [6.8, 0.289, 4.9, 0.38, 7.2], "450 to 500": [6.7, 0.268, 4.1, 0.36, 8.3], "500 to 550": [5.6, 0.262, 3.1, 0.32, 9.9], "550 to 600": [4.6, 0.279, 2.4, 0.29, 10.9], "600 to 650": [4.6, 0.266, 2.1, 0.29, 11.0], "650 to 700": [3.7, 0.225, 1.3, 0.25, 6.2], "700 to 750": [1.7, 0.227, 0.5, 0.22, 2.3], "750 to 800": [1.8, 0.418, 1.0, 0.28, 2.4], "800 to 850": [2.0, 0.435, 1.0, 0.28, 2.2], "850 to 900": [2.3, 0.418, 0.9, 0.23, 2.0], "900 to 950": [2.0, 0.329, 0.5, 0.18, 1.5], "950 to 1000": [1.4, 0.15, 0.2, 0.11, 0.5]}}, "dielectric_response": {"method": "Perturbation theory in r²SCAN+rVV10 by our DFT code, on a shifted 2×2×2 mesh, with the ions' part from the harmonic modes at Γ. One soft mode can dominate that part in a cell, so these are medians over every cell.", "known_error": "These weren't themselves checked against measurements. In 356 oxide cells both constants were a median 2% above those of a method in VASP, whose static constant erred by about 25% against measured oxides. That one was 1.6 to 1.8 times too high for five of nine films with much La or Zr, and only 0.4 to 0.6 of the four highest measured constants, those of Nb₂O₅, SrTa₂O₆, LaLuO₃ and a bismuth borate.", "electronic_dielectric_constant": 5.14, "static_dielectric_constant": 27.4, "mean_born_charges_e": {"Nb": 6.4, "O": -2.65, "Ta": 6.74, "Ti": 5.33}}, "run_times": ["r²SCAN+rVV10 relaxation, perturbation theory with a field and Allen–Feldman sums in our DFT code, 6 runs (96 to 99 atoms): 482 to 584 s each on 16 vCPUs (AMD EPYC)."]}